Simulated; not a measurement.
{"material": "amorphous B₀.₆Ba₀.₄O₁.₃ on GaN", "family": "amorphous insulators on GaN and silicon carbide", "design": {"channel": "GaN", "host": "B", "guest": "Ba", "share": 0.4, "nitrogen": 0}, "what": "one cell of amorphous B₀.₆Ba₀.₄O₁.₃", "formula": "Ba20B30O65", "method": "Quenched from the melt with the learned potential PET-MAD, which also gave the vibrations, and relaxed with its cell in r²SCAN (our DFT code). The gap with vibrations is from one snapshot, so its difference from the gap at rest is noisy. A gap is at Γ. It passes over one filled level for every 20 anions, and up to as many empty ones that are spread over fewer than ten atoms. The optical permittivity is from r²SCAN in VASP.", "check_against_measurements": {"summary": "Barriers for holes were compared with 18 photoemission values from three groups, mostly of simple oxides on GaN. A change of insulator within one group's values was 0.63 eV off, against 1.03 eV for predicting no change, but among the metal oxides alone it was hardly better than predicting no change. Barriers for electrons failed the same check (1.6 eV off, no better than no change), and oxynitrides, the interface's own dipole and the other properties are unchecked.", "properties": {"barrier for holes": {"bar": "missed, with an error in a change of 0.63 eV, where 0.5 was allowed and predicting no change gives 1.03", "least_change_taken_as_resolved": "0.65 eV"}}, "failed": {"barrier for electrons": "an error in a change of 1.63 eV, against a bar of 0.50 and 1.60 for predicting no change"}}, "known_limit": "Against 12 measured cases on GaN and SiC, ten of this method's conduction edges were within about 0.8 eV, as often high as low. MgO's was about 3 eV too low, and that of an oxide of Al and Ti 1.5 eV too high. So a change in the barrier for electrons between insulators was no better than predicting none.", "caveats": ["By our own rule, a cell is partly crystallised if its cations' strongest Bragg peak is over half a perfect crystal's. Glassy ones have 0.15 to 0.4 of it, and some lie between.", "The hybrid's gaps of these glasses can miss those of real films by about 2 eV either way. Silica's is 9.9 eV against a measured 8.9 (Afanas'ev and Stesmans, 2000), and MgO's barriers on GaN are 2.3 eV for holes and 0.1 for electrons, against a measured 1.2 and 2.8 (Supardan and colleagues, 2019)."], "quench_ps": 14.4, "partly_crystallised": false, "density_g_cm3": 3.156, "optical_permittivity_zz": 2.296, "gap_ev": {"r2scan": 4.24, "hse06": 5.181, "dielectric_dependent_pbe0": 7.633, "dielectric_dependent_pbe0_with_vibrations": 7.467}, "cations": {"B": {"anions_around": 2.6, "median_bond_angstrom": 1.347}, "Ba": {"anions_around": 7.05, "median_bond_angstrom": 2.756}}, "largest_force_left_ev_angstrom": 0.452, "structure_from_learned_potential": {"lattice_angstrom": [[13.095, 0.0, 0.0], [0.0, 13.095, 0.0], [0.0, 0.0, 13.095]], "sites_fractional": [["O", 0.8011, 0.3642, 0.5633], ["B", 0.3538, 0.8826, 0.8994], ["O", 0.0646, 0.5484, 0.6197], ["O", 0.6345, 0.276, 0.386], ["B", 0.1637, 0.1188, 0.6591], ["O", 0.9713, 0.3933, 0.4787], ["Ba", 0.33, 0.9974, 0.1693], ["Ba", 0.6992, 0.7914, 0.3777], ["B", 0.4839, 0.8203, 0.2868], ["Ba", 0.1664, 0.6786, 0.8996], ["O", 0.4891, 0.0494, 0.2981], ["B", 0.0792, 0.8163, 0.6406], ["O", 0.9866, 0.8452, 0.1933], ["Ba", 0.6702, 0.5358, 0.5313], ["O", 0.521, 0.8856, 0.3709], ["Ba", 0.1833, 0.3842, 0.5335], ["B", 0.9637, 0.8486, 0.3034], ["B", 0.7964, 0.5046, 0.32], ["O", 0.4435, 0.839, 0.9468], ["Ba", 0.9731, 0.624, 0.453], ["O", 0.2716, 0.8441, 0.862], ["O", 0.2239, 0.1105, 0.7339], ["Ba", 0.4154, 0.5691, 0.7213], ["O", 0.3831, 0.7536, 0.5215], ["O", 0.9432, 0.1488, 0.3606], ["Ba", 0.5835, 0.3819, 0.9488], ["O", 0.5762, 0.2996, 0.7672], ["O", 0.2135, 0.0486, 0.3435], ["Ba", 0.2301, 0.8025, 0.3939], ["O", 0.8166, 0.6789, 0.5859], ["O", 0.5716, 0.7219, 0.5434], ["B", 0.3963, 0.2172, 0.0605], ["O", 0.9066, 0.2065, 0.1214], ["O", 0.7342, 0.263, 0.0577], ["O", 0.0751, 0.7973, 0.5457], ["O", 0.0821, 0.4331, 0.0988], ["O", 0.1682, 0.2293, 0.1663], ["B", 0.8941, 0.101, 0.7423], ["Ba", 0.0394, 0.0551, 0.2009], ["O", 0.9604, 0.0788, 0.8077], ["Ba", 0.3634, 0.2498, 0.8094], ["B", 0.0919, 0.8196, 0.1853], ["B", 0.8153, 0.7754, 0.5883], ["O", 0.8111, 0.2688, 0.3355], ["B", 0.1856, 0.5484, 0.3363], ["B", 0.2059, 0.1818, 0.0829], ["Ba", 0.6597, 0.2077, 0.5878], ["O", 0.8316, 0.1198, 0.6711], ["O", 0.2356, 0.6701, 0.0852], ["O", 0.0177, 0.9167, 0.3568], ["O", 0.5153, 0.9777, 0.0524], ["B", 0.2198, 0.1365, 0.3818], ["O", 0.3671, 0.396, 0.6142], ["O", 0.7249, 0.4278, 0.3488], ["B", 0.538, 0.989, 0.3638], ["B", 0.1935, 0.659, 0.1756], ["O", 0.235, 0.225, 0.4156], ["O", 0.079, 0.8412, 0.7326], ["O", 0.1665, 0.6138, 0.4133], ["O", 0.2921, 0.2264, 0.0268], ["B", 0.1409, 0.5907, 0.6596], ["B", 0.4776, 0.74, 0.5283], ["O", 0.0025, 0.5909, 0.0247], ["B", 0.8225, 0.2372, 0.0875], ["B", 0.8461, 0.1749, 0.372], ["O", 0.1074, 0.7152, 0.2092], ["O", 0.6039, 0.4831, 0.7651], ["O", 0.7774, 0.5978, 0.3626], ["O", 0.4313, 0.4932, 0.0391], ["Ba", 0.8777, 0.6684, 0.1623], ["O", 0.3967, 0.4318, 0.8704], ["Ba", 0.1307, 0.9909, 0.8794], ["O", 0.0252, 0.8357, 0.9564], ["B", 0.7196, 0.3223, 0.3567], ["B", 0.15, 0.4129, 0.8072], ["O", 0.1651, 0.8869, 0.1749], ["Ba", 0.6038, 0.1165, 0.1442], ["Ba", 0.4313, 0.6887, 0.0924], ["O", 0.5494, 0.3962, 0.6152], ["O", 0.3841, 0.8268, 0.2603], ["B", 0.8873, 0.3756, 0.5223], ["O", 0.813, 0.8702, 0.5762], ["B", 0.4531, 0.3426, 0.5952], ["B", 0.3942, 0.5109, 0.9408], ["O", 0.1739, 0.0887, 0.0506], ["B", 0.9342, 0.8092, 0.9748], ["O", 0.6137, 0.0313, 0.4316], ["B", 0.0435, 0.5095, 0.055], ["O", 0.1254, 0.4794, 0.871], ["O", 0.1035, 0.1236, 0.5848], ["O", 0.414, 0.4243, 0.3088], ["O", 0.2202, 0.6271, 0.6996], ["B", 0.5797, 0.3933, 0.7225], ["O", 0.4718, 0.2274, 0.991], ["O", 0.1654, 0.4472, 0.3358], ["B", 0.7059, 0.0479, 0.3779], ["O", 0.5094, 0.5533, 0.4138], ["O", 0.3775, 0.9879, 0.9234], ["O", 0.8951, 0.7793, 0.3361], ["O", 0.1776, 0.3464, 0.7425], ["Ba", 0.0079, 0.3367, 0.2666], ["O", 0.877, 0.4877, 0.2578], ["O", 0.3674, 0.6072, 0.9095], ["B", 0.4623, 0.4901, 0.3605], ["O", 0.7766, 0.1125, 0.4287], ["O", 0.7236, 0.0035, 0.2891], ["B", 0.4603, 0.9424, 0.978], ["O", 0.413, 0.2007, 0.1622], ["O", 0.4608, 0.2449, 0.5641], ["O", 0.5547, 0.7588, 0.2458], ["Ba", 0.952, 0.0086, 0.5144], ["O", 0.2331, 0.5887, 0.2448], ["Ba", 0.2792, 0.4034, 0.1537], ["Ba", 0.4445, 0.2312, 0.3677], ["O", 0.8469, 0.7793, 0.9996]]}, "structure_after_r2scan": {"lattice_angstrom": [[12.744, 0.031, 0.033], [0.031, 13.041, 0.23], [0.033, 0.23, 13.019]], "sites_fractional": [["O", 0.7731, 0.336, 0.5635], ["B", 0.3742, 0.9142, 0.8992], ["O", 0.047, 0.5188, 0.6264], ["O", 0.6249, 0.2523, 0.3289], ["B", 0.1492, 0.1262, 0.6806], ["O", 0.9536, 0.3635, 0.4892], ["Ba", 0.3356, 0.0051, 0.1562], ["Ba", 0.71, 0.7855, 0.3537], ["B", 0.4803, 0.8168, 0.2774], ["Ba", 0.1817, 0.7015, 0.8999], ["O", 0.4788, 0.0486, 0.302], ["B", 0.126, 0.8699, 0.6629], ["O", 0.9941, 0.8458, 0.1835], ["Ba", 0.6557, 0.5261, 0.5383], ["O", 0.5218, 0.878, 0.3605], ["Ba", 0.1571, 0.3511, 0.556], ["B", 0.976, 0.8289, 0.295], ["B", 0.7795, 0.4964, 0.3256], ["O", 0.4713, 0.8681, 0.9327], ["Ba", 0.9611, 0.59, 0.4485], ["O", 0.2855, 0.8744, 0.8758], ["O", 0.2096, 0.1065, 0.7548], ["Ba", 0.3941, 0.5491, 0.6963], ["O", 0.3928, 0.7637, 0.5379], ["O", 0.9473, 0.1444, 0.3536], ["Ba", 0.5982, 0.3899, 0.9313], ["O", 0.5709, 0.2819, 0.7625], ["O", 0.2003, 0.055, 0.3223], ["Ba", 0.2367, 0.8233, 0.4046], ["O", 0.8187, 0.6664, 0.5873], ["O", 0.5855, 0.7218, 0.5245], ["B", 0.4032, 0.233, 0.063], ["O", 0.9244, 0.2229, 0.1104], ["O", 0.7474, 0.2831, 0.048], ["O", 0.1391, 0.9002, 0.5704], ["O", 0.0758, 0.4789, 0.1225], ["O", 0.1741, 0.259, 0.1667], ["B", 0.8936, 0.0922, 0.745], ["Ba", 0.0245, 0.0523, 0.1908], ["O", 0.9553, 0.0852, 0.8194], ["Ba", 0.3659, 0.2379, 0.8246], ["B", 0.0999, 0.8261, 0.1569], ["B", 0.8185, 0.7626, 0.575], ["O", 0.8118, 0.2664, 0.3258], ["B", 0.1753, 0.5719, 0.3589], ["B", 0.2099, 0.2071, 0.0866], ["Ba", 0.6474, 0.1711, 0.5908], ["O", 0.8343, 0.0968, 0.6673], ["O", 0.2623, 0.6492, 0.0934], ["O", 0.0249, 0.8969, 0.3536], ["O", 0.5358, 0.9917, 0.0572], ["B", 0.1959, 0.1425, 0.3605], ["O", 0.3502, 0.3539, 0.6288], ["O", 0.7054, 0.416, 0.3419], ["B", 0.5342, 0.9829, 0.36], ["B", 0.2123, 0.6595, 0.1823], ["O", 0.1993, 0.2292, 0.3992], ["O", 0.1041, 0.8445, 0.7537], ["O", 0.1541, 0.6499, 0.4213], ["O", 0.2984, 0.2496, 0.026], ["B", 0.1159, 0.5661, 0.6738], ["B", 0.4891, 0.7459, 0.5271], ["O", 0.0278, 0.584, 0.975], ["B", 0.8377, 0.2553, 0.0773], ["B", 0.8474, 0.1724, 0.365], ["O", 0.1282, 0.7277, 0.1958], ["O", 0.5968, 0.4654, 0.7342], ["O", 0.7558, 0.585, 0.3732], ["O", 0.4515, 0.5065, 0.0213], ["Ba", 0.9283, 0.6334, 0.1478], ["O", 0.3956, 0.4339, 0.8645], ["Ba", 0.1192, 0.9919, 0.9101], ["O", 0.9926, 0.8334, 0.9479], ["B", 0.7098, 0.3104, 0.332], ["B", 0.1637, 0.4039, 0.8726], ["O", 0.1601, 0.8954, 0.1102], ["Ba", 0.6155, 0.139, 0.1516], ["Ba", 0.4564, 0.701, 0.0674], ["O", 0.5356, 0.3628, 0.6], ["O", 0.379, 0.83, 0.2488], ["B", 0.8642, 0.3462, 0.5269], ["O", 0.8207, 0.8565, 0.5494], ["B", 0.4377, 0.3062, 0.5946], ["B", 0.4049, 0.5189, 0.9247], ["O", 0.1754, 0.1141, 0.0584], ["B", 0.9059, 0.7937, 0.9738], ["O", 0.6157, 0.0194, 0.4261], ["B", 0.0763, 0.5074, 0.0235], ["O", 0.1553, 0.4481, 0.9585], ["O", 0.0915, 0.1497, 0.6049], ["O", 0.3992, 0.4334, 0.3281], ["O", 0.1905, 0.6075, 0.7192], ["B", 0.5709, 0.3706, 0.7049], ["O", 0.4844, 0.2416, 0.9966], ["O", 0.1384, 0.4751, 0.3756], ["B", 0.7079, 0.0469, 0.3722], ["O", 0.4487, 0.5432, 0.4751], ["O", 0.3983, 0.0183, 0.9253], ["O", 0.9135, 0.7499, 0.3221], ["O", 0.1718, 0.3588, 0.7905], ["Ba", 0.0185, 0.3421, 0.2702], ["O", 0.8706, 0.4843, 0.2736], ["O", 0.3729, 0.614, 0.8875], ["B", 0.4229, 0.4913, 0.3999], ["O", 0.7767, 0.1112, 0.4264], ["O", 0.7312, 0.0131, 0.2803], ["B", 0.4852, 0.9664, 0.9763], ["O", 0.4137, 0.2076, 0.1643], ["O", 0.4454, 0.2112, 0.5582], ["O", 0.5499, 0.7507, 0.2384], ["Ba", 0.962, 0.0059, 0.5088], ["O", 0.2346, 0.5938, 0.2658], ["Ba", 0.2892, 0.4341, 0.1457], ["Ba", 0.4265, 0.2305, 0.3604], ["O", 0.8252, 0.7494, 0.0083]]}, "run_times": ["r²SCAN and HSE06 on the channel's crystal in our DFT code (4 atoms): 11 s on 16 vCPUs (Intel Xeon).", "melt, quench and vibrations of the glass with PET-MAD, 6 runs (115 atoms): 2,493 to 4,988 s each on 4 vCPUs (AMD EPYC).", "r²SCAN relaxation of the glass in our DFT code, 6 runs (115 atoms): 607 to 1,363 s each on 16 vCPUs (Intel Xeon).", "levels of the glass in our DFT code, once with HSE06 and twice with dielectric-dependent PBE0, 6 runs (115 atoms): 420 to 1,497 s each on 16 vCPUs (Intel Xeon).", "melt and quench of the insulator on the channel with PET-MAD, 10 runs (292 atoms): 1,234 to 1,642 s each on 16 vCPUs (AMD EPYC).", "r²SCAN relaxation of the stack in our DFT code, 10 runs (382 atoms): 577 to 1,642 s each on 16 vCPUs (Intel Xeon)."]}